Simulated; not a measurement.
{"formula": "LaYCo6", "space_group": "R3m", "property": "electric field gradients and quadrupole couplings", "method": {"name": "r²SCAN", "program": "dft", "known_error": "In our tests on 74 crystals, none a known magnet or with a U, 83 quadrupole couplings lay typically 10% from the measured ones, but small ones can be far off, and in four salts with nearly degenerate d orbitals Fe's Mössbauer splittings were mostly 1.6 to 3 times too large."}, "notes": ["The gradients are for atoms at rest. Vzz is the tensor's principal value of largest size. A coupling is the size of eQVzz/h, for the isotope's tabulated quadrupole moment Q (Stone, IAEA, INDC(NDS)-0833, 2021). A site's number counts its element's sites in the structure's order.", "The gradients are those of the magnetic state, whose order, uneven filling of the orbitals or slight distortion can give a site a gradient or an asymmetry that the structure's symmetry forbids. Where it makes a site's atoms differ, the largest is given. An NQR line leaves out the hyperfine field of that order, which would split it.", "The remaining notes are on the crystal's structure and ground state.", "r²SCAN puts the magnetic metals Cr, Fe and Co too low in energy beside many of their compounds, so one that has been made can seem unstable, most of all where that element is among its competing phases.", "r²SCAN can give a metal moments that are too large, or that the real one lacks, and can choose the wrong order."], "values": {"sites": {"La1": {"Vzz_1e21_V_per_m2": -5.83, "asymmetry": 0.0, "isotope": "139La", "quadrupole_coupling_size_MHz": 29.0, "highest_NQR_line_MHz": 6.22}, "La2": {"Vzz_1e21_V_per_m2": -9.36, "asymmetry": 0.0, "isotope": "139La", "quadrupole_coupling_size_MHz": 46.6, "highest_NQR_line_MHz": 10.0}, "La3": {"Vzz_1e21_V_per_m2": -9.32, "asymmetry": 0.0, "isotope": "139La", "quadrupole_coupling_size_MHz": 46.4, "highest_NQR_line_MHz": 9.95}, "Y1": {"Vzz_1e21_V_per_m2": 9.54, "asymmetry": 0.0}, "Y2": {"Vzz_1e21_V_per_m2": 8.54, "asymmetry": 0.0}, "Y3": {"Vzz_1e21_V_per_m2": -2.14, "asymmetry": 0.0}, "Co1": {"Vzz_1e21_V_per_m2": -1.86, "asymmetry": 0.0, "Vzz_axis": "along c", "isotope": "59Co", "quadrupole_coupling_size_MHz": 18.9, "highest_NQR_line_MHz": 4.06}, "Co2": {"Vzz_1e21_V_per_m2": -4.88, "asymmetry": 0.0, "Vzz_axis": "along c", "isotope": "59Co", "quadrupole_coupling_size_MHz": 49.6, "highest_NQR_line_MHz": 10.6}, "Co3": {"Vzz_1e21_V_per_m2": -2.03, "asymmetry": 0.0, "Vzz_axis": "along c", "isotope": "59Co", "quadrupole_coupling_size_MHz": 20.6, "highest_NQR_line_MHz": 4.42}, "Co4": {"Vzz_1e21_V_per_m2": -1.42, "asymmetry": 0.0, "Vzz_axis": "along c", "isotope": "59Co", "quadrupole_coupling_size_MHz": 14.4, "highest_NQR_line_MHz": 3.09}, "Co5": {"Vzz_1e21_V_per_m2": -3.4, "asymmetry": 0.0, "Vzz_axis": "along c", "isotope": "59Co", "quadrupole_coupling_size_MHz": 34.5, "highest_NQR_line_MHz": 7.4}, "Co6": {"Vzz_1e21_V_per_m2": -1.97, "asymmetry": 0.0, "Vzz_axis": "along c", "isotope": "59Co", "quadrupole_coupling_size_MHz": 20.0, "highest_NQR_line_MHz": 4.28}, "Co7": {"Vzz_1e21_V_per_m2": 4.24, "asymmetry": 0.53, "Vzz_axis": "at right angles to c", "isotope": "59Co", "quadrupole_coupling_size_MHz": 43.0, "highest_NQR_line_MHz": 8.95}, "Co8": {"Vzz_1e21_V_per_m2": 3.98, "asymmetry": 0.63, "Vzz_axis": "at right angles to c", "isotope": "59Co", "quadrupole_coupling_size_MHz": 40.4, "highest_NQR_line_MHz": 8.3}, "Co9": {"Vzz_1e21_V_per_m2": 4.08, "asymmetry": 0.6, "Vzz_axis": "at right angles to c", "isotope": "59Co", "quadrupole_coupling_size_MHz": 41.4, "highest_NQR_line_MHz": 8.55}, "Co10": {"Vzz_1e21_V_per_m2": 4.25, "asymmetry": 0.53, "Vzz_axis": "at right angles to c", "isotope": "59Co", "quadrupole_coupling_size_MHz": 43.2, "highest_NQR_line_MHz": 8.99}}}, "structure": {"cell": {"a": 5.087, "c": 49.01}, "sites": [["La", "3a", 0, 0, 0], ["La", "3a", 0, 0, 0.1427], ["La", "3a", 0, 0, 0.5], ["Y", "3a", 0, 0, 0.0709], ["Y", "3a", 0, 0, 0.5721], ["Y", "3a", 0, 0, 0.6423], ["Co", "3a", 0, 0, 0.2353], ["Co", "3a", 0, 0, 0.3212], ["Co", "3a", 0, 0, 0.4074], ["Co", "3a", 0, 0, 0.7339], ["Co", "3a", 0, 0, 0.8213], ["Co", "3a", 0, 0, 0.9089], ["Co", "9b", 0.1565, 0.8435, 0.8667], ["Co", "9b", 0.1575, 0.8425, 0.3651], ["Co", "9b", 0.1767, 0.8233, 0.4426], ["Co", "9b", 0.1762, 0.8238, 0.9442]], "relaxed_in": "r²SCAN", "starting_structure": "a guess, made by putting other elements into another crystal's structure, and relaxing or resizing it with learned potentials"}, "ground_state": {"method": "r²SCAN", "program": "dft", "energy_above_hull_meV_per_atom": 82, "magnetic_order": "ferromagnetic"}, "notes_on_the_results": {"notes": ["By Löwdin's projections, Co10's d orbitals hold 7.77 electrons, and dxy + dx²−y² − (dxz + dyz)/2 − dz² is +0.01, with z along the axis of Vzz; Co2's d orbitals hold 7.81 electrons, and dxy + dx²−y² − (dxz + dyz)/2 − dz² is +0.09, with z along the axis of Vzz; Co7's d orbitals hold 7.78 electrons, and dxy + dx²−y² − (dxz + dyz)/2 − dz² is −0.03, with z along the axis of Vzz. These counts move charge from anions to cations, so they compare only between sites with like neighbours, and to about 0.03 electron. A positive imbalance makes Vzz more positive, but uneven p orbitals, which aren't counted, often outweigh it.", "At La1, La2, La3, Y1, Y2 and Y3, a coarser mesh of k-points may change the gradient by up to a quarter, or by 0.04 × 10²¹ V/m² where it is small."]}, "run_times": {"this_property": ["r²SCAN single point with electric field gradients, 2 runs (24 atoms, spin-polarised): 4.6 min (256 k-points) and 6.8 min (675 k-points) on 16 vCPUs (Intel Xeon).", "r²SCAN single point (24 atoms, 338 k-points, spin-polarised): 9.3 min on 16 vCPUs (Intel Xeon).", "Together these used 5.5 vCPU-hours."]}}